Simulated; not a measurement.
{"formula": "SrCa3Cu", "space_group": "P2_1/m", "property": "Bader charges", "method": {"name": "r²SCAN, with Bader's analysis of the density", "program": "our DFT code", "known_error": "In our tests on over 100 crystals, our DFT code's and VASP's mean charges of an element differed by 0.01 e in the median, and by about 0.3 e at most, in perchlorates, where our DFT code's match a calculation with all the electrons."}, "notes": ["A Bader charge is not an oxidation state: in a salt it's usually smaller, and in an alloy it also counts how the atoms share the space.", "Our own script averages the atoms' charges, and gives any maximum of the density on a bond between two like atoms of a non-metal or metalloid to those atoms.", "Electrons between the atoms, as in an electride, count as an atom's unless the density has a maximum there."], "caution": "Some of these results are doubtful; see the notes after them.", "structure": {"cell": {"a": 10.042, "b": 4.211, "c": 10.019, "beta": 113.76}, "sites": [["Sr", "2e", 0.1369, 0.25, 0.4121], ["Ca", "2e", 0.2374, 0.25, 0.8347], ["Ca", "2e", 0.5016, 0.25, 0.27], ["Ca", "2e", 0.8354, 0.25, 0.9076], ["Cu", "2e", 0.5553, 0.25, 0.98]], "relaxed_in": "r²SCAN", "starting_structure": "a calculated one from the Alexandria database"}, "values": {"mean_charges_e": {"Sr": 0.64, "Ca": null, "Cu": -1.8}, "mean_basin_volumes_Å3": {"Sr": 40.8, "Ca": 33.7, "Cu": 40.2}, "electrons_outside_the_atoms_per_formula_unit": null}, "ground_state": {"method": "r²SCAN", "program": "our DFT code", "energy_above_hull_meV_per_atom": 50, "magnetic_order": "none", "kind_of_order_is_decided_in_this_method": false}, "notes_on_the_results": {"notes": ["The density has maxima away from the nuclei, whose 0.61 electrons per formula unit belong to no atom.", "Some are so faint that a small change of the density could remove them. Ca has +0.59 e with them and about +0.39 without, so its charge is not settled.", "The basins leave out 6% of the cell, where the density is under 0.001 electrons per bohr³ or belongs to no atom.", "The remaining notes are on the crystal's structure and ground state.", "A rougher run with a net moment of 1 μB held in the primitive cell lay 5.1 meV per atom lower, so a state with moments probably lies lower."]}, "run_times": {"this_property": ["Our DFT code, r²SCAN single point with Bader charges (10 atoms, 240 k-points): 18 s on 16 vCPUs (AMD EPYC)."]}}